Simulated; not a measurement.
{"formula": "Mn3Si", "space_group": "Fm-3m", "property": "surface energy and work function", "of": {"face": "(1 0 0)", "terminations": ["2 Mn, with MnSi at 1.41 Å beneath it as cut", "MnSi, with 2 Mn at 1.41 Å beneath it as cut"]}, "method": {"name": "r²SCAN on a slab", "program": "dft", "known_error": "In our r²SCAN tests on four faces of Fe and Ni, work functions were 0.25 to 1.0 eV too low, and Fe's mean surface energy matched measurement; other magnets' are untested."}, "notes": ["The slab was started in the crystal's magnetic order, and no other was tried at the face.", "The surface stress is rough: in our test on one face of a metal, it went from 0.8 to 1.9 N/m with the mesh and the thickness.", "The moments are sizes, for each element's outermost atoms, however deep those lie. Each is within a sphere whose radius is about 0.4 of its atom's shortest bond, so a change in that bond at the face changes the value by that alone.", "The cut breaks 37.7 Mn–Mn (2.44 to 2.82 Å) and 37.7 Mn–Si (2.44 to 2.82 Å) bonds per nm², for the two new faces together.", "The slab's two sides differ, so its energy and stress are their means, and any pair of numbers is in the order of the terminations.", "The slab is bare and stoichiometric. A learned potential (PET-OMat) chose its cut and starting positions, from which r²SCAN relaxed it, with its middle held. A reconstruction may have been missed, and no other thickness was tried.", "The remaining notes are on the crystal's structure and ground state.", "A real form can lie above another if it is made at high pressure or temperature. DFT can also misrank two forms, as r²SCAN puts rutile above anatase, and hcp Co above bcc.", "r²SCAN can give a metal moments that are too large, or that the real one lacks, and can choose the wrong order.", "r²SCAN's large moments on Mn made several metals' volumes over 5% too large in our tests."], "caution": "The crystal's structure or ground state is in some doubt; see the notes after the results.", "values": {"mean_surface_energy_J_per_m2": 1.74, "work_function_eV": [3.82, 3.7], "mean_tensile_surface_stress_averaged_over_directions_N_per_m": 2.9, "outer_atoms_move_out_from_slab_middle_A": [{"Mn": 0.28}, {"Mn": 0.32, "Si": 0.03}], "moment_within_spheres_of_topmost_atoms_μB": [{"Mn": 3.85}, {"Mn": 4.08}], "their_moment_within_spheres_in_the_crystal_μB": [{"Mn": 1.09}, {"Mn": 3.08}]}, "structure": {"cell": {"a": 5.645}, "sites": [["Mn", "4a", 0, 0, 0], ["Mn", "8c", 0.25, 0.25, 0.25], ["Si", "4b", 0.5, 0.5, 0.5]], "relaxed_in": "r²SCAN", "starting_structure": "a measured one from the Crystallography Open Database", "slab": {"atoms": 16, "thickness_A": 11.3, "surface_cell": {"a": 3.99, "b": 3.99, "gamma": 90.0}}}, "ground_state": {"method": "r²SCAN", "program": "dft", "energy_above_hull_meV_per_atom": 80, "magnetic_order": "ferrimagnetic"}, "notes_on_the_results": {"notes": ["The remaining notes are on the crystal's structure and ground state.", "The crystal lies 80 meV per atom above another structure of this formula, one from our own calculations in space group I4/mmm."]}, "run_times": {"this_property": ["The learned potential PET-OMat, first guess at the structure, which DFT may not use (4 atoms): 9 s on 4 vCPUs (Intel Xeon).", "The learned potential PET-OMat, screening and relaxations of candidate slabs, 3 runs (at most 96 atoms): from 19 s (1 face) to 53 s (7 faces) on 16 vCPUs, summing to 99 s.", "r²SCAN relaxation in a fixed cell, 3 runs (spin-polarised, cell with vacuum): from 2.4 min (16 atoms, 100 k-points, 4 steps) to 7.8 min (24 atoms, 70 k-points, 7 steps) on 16 vCPUs (AMD EPYC), summing to 14 min.", "r²SCAN single point, 3 runs (spin-polarised, cell with vacuum): from 70 s (16 atoms, 196 k-points) to 1.9 min (24 atoms, 140 k-points) on 16 vCPUs (AMD EPYC), summing to 4.4 min.", "r²SCAN single point, 3 runs (4 atoms, spin-polarised): from 94 s (3,920 k-points) to 3.1 min (4,620 k-points) on 4 vCPUs (AMD EPYC), summing to 6.5 min.", "Together these used 5.7 vCPU-hours.", "These runs were for 3 cuts of its faces together."]}}